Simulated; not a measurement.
{"title": "Diffusion of Ru through TiB₂, by Ti vacancies", "series": ["Guests in TiB₂, on the Ti site", "Ru in conducting borides, oxides and phosphides, on a metal's site"], "method": "Plane-wave PAW DFT in our DFT code, in a neutral periodic cell of the ideal crystal, of fixed size, at 0 K, with no zero-point energy or spin–orbit coupling. The learned potential PET-OMat-S 1.0 proposed starting structures, and gives none of the values. r²SCAN relaxed them with quicker settings: a 2×2×2 k-mesh, a smearing of 0.2 eV, coarser grids, larger cores for a host's late metals, and plane waves that fade out around 390 eV. r²SCAN's energies are single points at those structures, on a 6×6×5 mesh (interpolated from a coarser one) with that cutoff at 450 eV and a search for lower electronic and magnetic states, and are extrapolated from a smearing of 0.1 eV to none. PBEsol, RPBE and optB86b-vdW gave single points on the coarse mesh, with spin only where r²SCAN has moments and with those structures stretched to each one's own lattice, and take r²SCAN's correction for the mesh. HSE06 did likewise at r²SCAN's lattice, for r²SCAN's lowest form and highest saddle alone, though a hybrid on so coarse a mesh is unreliable in a conductor.", "search": "The potential found 10 forms and tried 61 paths between them. r²SCAN then made 20 relaxations, screened the saddles that could matter by single points, and made 12 climbing-image elastic bands, from bent starts. No saddle's vibrations were calculated. The search allows one vacancy, within 5.5 Å of the guest, and at most one host atom on a wrong site, so it leaves out clusters of vacancies. This is diffusion through the perfect lattice, while in a real film grain boundaries are often much faster.", "definitions": "The migration barrier is the highest saddle of the lowest path found on which the guest can travel without end, over the defect's lowest form. The pair has to travel as a whole, so the vacancy must also get round the guest, or leave it and come back. A binding energy is positive where the two attract. The activation energies are the highest saddle over the lone guest on its site, with and without the cost of making the vacancy, and hold at low temperature while few guests are paired. But where a vacancy costs less than the binding energy, most guests on these sites are paired in equilibrium, so the one with equilibrium vacancies counts from the pair, and equals the migration barrier. Clusters aren't allowed for. A guest that prefers another sort of site has to pay that difference too. A removed host atom goes to a reservoir at either of two limits. Each is where the host meets that pure element (hexagonal close-packed Ti; α-rhombohedral B) or, if that comes first, where the other element's vacancies cost nothing. Each method has its own limits, which are named as in r²SCAN. These are outer bounds, which ignore antisites, the host's other compounds and any that the guest would form. A relaxation volume is by how much the defect would swell the crystal at a fixed shape (which the bulk modulus also assumes), and directions are on the conventional cell's three axes.", "known_errors": "Against measurements, the main method's activation energies with equilibrium vacancies, taken at a pure element's chemical potential or midway between the two and not at these records' narrower limits, were 51% off on average (2.25 eV, and at worst 101% too high, for Mo in MoSi₂) for 10 cases in TiC, ZrC, NbC, NiAl, MoSi₂, TiSi₂, CoSi₂ and TiN, and 9 were too high. That misses our mark for the values. The other functionals erred alike. The cell's size and the search's limits explain a part. The rest, which wasn't tested, is probably that real samples are off stoichiometry, and diffuse by clusters of defects or along boundaries. So diffusion in a real film may be many decades faster. The barrier wasn't checked apart from the other terms. In tests, a final mesh 1.6 times as dense moved 9 barriers by 0.01 eV on average (0.4% of their size, and 0.03 eV at most), and 21 vacancies' formation energies by 0.03 eV on average (1.4% of their size, and 0.13 eV at most). Cells of twice the size moved 14 barriers by 0.09 eV on average (3.0% of their size, and 0.39 eV at most), and 12 vacancies' formation energies by 0.07 eV on average (2.3% of their size, and 0.29 eV at most). VASP in our DFT code's place moved 7 barriers by 0.01 eV on average (0.3% of their size, and 0.02 eV at most), and 4 vacancies' formation energies by 0.01 eV on average (0.3% of their size, and 0.02 eV at most). The search can miss a lower path or form. Of 53 routes that a test searched again, twice as hard and with other potentials, 4 ended with a saddle or a resting form over 0.1 eV lower, and 2 with one that much higher, by up to 23% of the barrier. Binding energies are less sure in proportion. The denser mesh moved 7 of them by 0.03 eV on average (9% of their size, and 0.06 eV at most), and the larger cells moved 10 by 0.04 eV (10%, and 0.14 eV at most).", "host": {"name": "TiB₂", "structure": "AlB₂ type", "space_group": "P6/mmm (191)", "r²SCAN lattice constants, Å": [3.025, 3.025, 3.222], "r²SCAN bulk modulus, GPa": 263, "supercell": "192 sites, at least 12.1 Å from their images", "formation energy, eV per atom": {"r²SCAN": -1.12, "PBEsol": -1.13, "RPBE": -1.04, "optB86b-vdW": -1.1}, "r²SCAN mean Bader charges, e": {"Ti": 1.54, "B": -0.77}, "r²SCAN chemical potentials, in eV from the pure elements'": {"Ti-rich": {"Ti": 0.0, "B": -1.68}, "B-rich": {"Ti": -3.36, "B": 0.0}}}, "values": {"migration barrier, eV": {"r²SCAN": 5.72, "PBEsol": 5.89, "RPBE": 5.48, "optB86b-vdW": 5.68, "HSE06": 5.87}, "vacancy's formation energy, eV": {"against pure Ti": {"r²SCAN": 5.19, "PBEsol": 5.6, "RPBE": 4.92, "optB86b-vdW": 5.27}, "Ti-rich": {"r²SCAN": 5.19, "PBEsol": 5.6, "RPBE": 4.92, "optB86b-vdW": 5.27}, "B-rich": {"r²SCAN": 1.82, "PBEsol": 2.21, "RPBE": 1.81, "optB86b-vdW": 1.98}}, "activation energy with equilibrium vacancies, eV": {"Ti-rich": {"r²SCAN": 10.16, "PBEsol": 10.7, "RPBE": 9.67, "optB86b-vdW": 10.2}, "B-rich": {"r²SCAN": 6.79, "PBEsol": 7.32, "RPBE": 6.57, "optB86b-vdW": 6.91}}, "binding energy of the lowest pair, eV": {"r²SCAN": 0.75, "PBEsol": 0.78, "RPBE": 0.72, "optB86b-vdW": 0.75}, "activation energy at a fixed concentration of vacancies, eV": {"r²SCAN": 4.97, "PBEsol": 5.11, "RPBE": 4.75, "optB86b-vdW": 4.93}, "r²SCAN binding energy of a pair 5.24 Å apart, partly with the quicker settings, eV": 0.09, "the path's highest hop that moves the guest": {"in which": "the guest moves 2.94 Å", "its top over the lowest pair, eV": {"r²SCAN": 5.2, "PBEsol": 5.72, "RPBE": 5.15, "optB86b-vdW": 5.42}}, "directions": "That barrier is for travel within the (0 0 1) plane or any equivalent. A vacancy that goes further than 5.5 Å from the guest wasn't tried, and might open more directions at that barrier.", "migration barrier in all three dimensions (an upper bound), eV": {"r²SCAN": 8.98, "PBEsol": 9.07, "RPBE": 8.53, "optB86b-vdW": 8.86}, "agreement": "r²SCAN, PBEsol, RPBE and optB86b-vdW put the migration barrier from 5.48 to 5.89 eV, a spread of 7% of r²SCAN's value."}, "rates": {"about": "Each is log₁₀ of a rate in s⁻¹, as ν exp(−E/kT) with that functional's energy. ν is 8 THz, the frequency in a sine-shaped well of the limiting hop's r²SCAN height, length and mass. That leaves out the entropy and the number of equivalent hops, which can add two or more decades, and an error of 0.1 eV is 0.75 decades at 400 °C.", "one pair's passages over the highest saddle": {"100 °C": {"r²SCAN": -64.3, "PBEsol": -66.6, "RPBE": -61.1, "optB86b-vdW": -63.8}, "400 °C": {"r²SCAN": -29.9, "PBEsol": -31.2, "RPBE": -28.1, "optB86b-vdW": -29.6}, "800 °C": {"r²SCAN": -14.0, "PBEsol": -14.8, "RPBE": -12.8, "optB86b-vdW": -13.8}}}, "the lowest form, in r²SCAN": {"form": "The guest is on a site of Ti, 0.04 Å from its centre. Empty site: Ti (3.0 Å from the guest).", "guest's nearest atoms' distances, Å": {"B": [2.35, 2.35, 2.35, 2.35, 2.39, 2.39, 2.39, 2.39, 2.42, 2.42, 2.42, 2.42], "Ti": [3.01, 3.01, 3.05, 3.05]}, "guest's Bader charge, e": 0.31, "guest's Bader volume, Å³": 13.4, "guest's moment, μB": 0.0, "relaxation volume, Å³": -2.8, "atoms around the guest (x y z from it, Å)": "B 1.48 0.87 1.60; B 1.48 -0.87 1.60; B 1.48 0.87 -1.60; B 1.48 -0.87 -1.60; B -0.03 -1.74 1.63; B -0.03 1.74 1.63; B -0.03 -1.74 -1.63; B -0.03 1.74 -1.63; B -1.55 0.87 1.63; B -1.55 0.87 -1.63; B -1.56 -0.87 1.63; B -1.55 -0.87 -1.63; Ti 1.48 2.62 0.00; Ti 1.48 -2.62 0.00; Ti -1.56 2.62 0.00; Ti -1.56 -2.62 0.00; Ti -3.06 0.00 0.00; Ti -0.04 0.00 3.23; Ti -0.04 0.00 -3.23"}, "the highest saddle, in r²SCAN": {"on a hop in which": "an atom of Ti moves 3.01 Å", "that atom's nearest atoms' distances, Å": {"B": [2.06, 2.06, 2.12, 2.12], "Ru": [2.63]}, "guest's nearest atoms' distances, Å": {"B": [2.28, 2.29, 2.33, 2.33, 2.34, 2.34, 2.43, 2.43, 2.44, 2.44, 2.7, 2.73], "Ti": [2.63, 2.89, 2.89]}, "guest's Bader charge, e": 0.13, "guest's Bader volume, Å³": 13.5, "guest's moment, μB": 0.0, "relaxation volume, Å³": 3.6, "atoms around the guest (x y z from it, Å)": "B -1.38 0.80 -1.63; B -1.38 0.80 1.65; B -1.36 -0.96 -1.63; B 0.14 1.66 -1.63; B -1.36 -0.96 1.65; B 0.15 1.66 1.65; B 0.18 -1.81 -1.60; B 1.66 0.75 -1.60; B 0.19 -1.81 1.62; B 1.66 0.74 1.62; Ti 2.28 -1.32 0.02; B 1.65 -0.95 -1.92; B 1.66 -0.96 1.95; Ti -2.89 -0.08 0.01; Ti -1.38 2.55 0.01; Ti -1.35 -2.70 0.01; Ti 1.67 2.52 0.01; Ti 0.12 -0.07 -3.26; Ti 0.13 -0.07 3.29"}, "path": {"about": "Energies here are r²SCAN's with the quicker settings, over form A, which is the lowest with the final ones. These hops can be repeated without end, and each round advances the guest by 1.51 Å along [0 1 0] on average.", "forms": {"A": {"energy, eV": 0.0, "form": "The guest is on a site of Ti, 0.04 Å from its centre. Empty site: Ti (3.0 Å from the guest)."}}, "hops": [{"from": "A", "to": "A", "in which": "an atom of Ti moves 3.01 Å", "top, eV": 5.7}, {"from": "A", "to": "A", "in which": "the guest moves 2.94 Å", "top, eV": 5.13}]}, "run_times": ["r²SCAN relaxation of the perfect supercell, in our DFT code (192 atoms): 76 s on 16 vCPUs (AMD EPYC).", "r²SCAN single points at the full cutoff, on the fine mesh with a search for lower electronic states, and on the coarse mesh, in our DFT code, 7 runs (191 to 192 atoms): 406 to 1,152 s each on 16 vCPUs (AMD EPYC, Intel Xeon).", "single points in PBEsol, RPBE, optB86b-vdW, in our DFT code, 4 runs (191 to 192 atoms): 126 to 2,003 s each on 8 vCPUs (AMD EPYC).", "relaxations of a reference crystal or molecule in each functional, in our DFT code, 8 runs (2 to 36 atoms): 6 to 37 s each on 8 vCPUs (AMD EPYC).", "a search for forms and paths with the learned potential PET-OMat-S 1.0, which only proposes structures (191 atoms): 1,362 s on 8 vCPUs (AMD EPYC).", "a stretch of the search for the lowest path, which is many r²SCAN relaxations and elastic bands, in our DFT code, 8 runs (191 atoms): 3 to 5,694 s each on 16 vCPUs (AMD EPYC, Intel Xeon).", "single points in HSE06, in our DFT code (191 atoms): 61 s on one H100.", "a search for single sites' forms with the learned potential PET-OMat-S 1.0, which only proposes structures, 2 runs (191 to 192 atoms): 166 to 612 s each on 4 vCPUs (AMD EPYC).", "r²SCAN relaxations of one site, in our DFT code, 2 runs (191 to 192 atoms): 74 to 306 s each on 8 vCPUs (AMD EPYC)."]}